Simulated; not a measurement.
{"formula": "CoSO4", "space_group": "Cmcm", "property": "surface energy and band edges", "of": {"face": "(1 1 0)", "termination": "half a plane of Co, with O at 0.98 Å beneath it as cut"}, "method": {"name": "r²SCAN+U (U = 2.3 eV on Co) on a slab", "program": "dft", "known_error": "Magnets with a gap are untested, and on ten faces of other crystals ionisation energies were on average 0.8 eV too low in r²SCAN and 0.4 eV off in HSE06, and up to 1.7 and 1.1 too low. No slab in those tests had a U."}, "notes": ["The slab was started in the crystal's magnetic order, and no other was tried at the face.", "The band edges are the crystal's own, and leave out the face's states in the gap.", "The moments are sizes, for each element's outermost atoms, however deep those lie. Each is within a sphere whose radius is about 0.4 of its atom's shortest bond, so a change in that bond at the face changes the value by that alone.", "The cut leaves half of one plane on each side, and a face that ends in a whole plane can have very different values.", "The cut breaks 19.4 Co–O (2.02 to 2.16 Å) bonds per nm², for the two new faces together.", "The slab is bare and stoichiometric. A learned potential (PET-OMat) chose its cut and starting positions, from which r²SCAN+U relaxed it, with its middle held. A reconstruction may have been missed.", "The remaining notes are on the crystal's structure and ground state.", "In our tests on oxides, the gap in r²SCAN with a U missed measured ones by 0.5 eV on average, and was about as often too wide as too narrow.", "r²SCAN+U can choose the wrong magnetic order, or give one to a crystal that really has none."], "caution": "Some of these results are doubtful; see the notes after them.", "structure": {"cell": {"a": 5.19, "b": 7.905, "c": 6.536}, "sites": [["Co", "4a", 0, 0, 0], ["S", "4c", 0, 0.3508, 0.25], ["O", "8f", 0, 0.2503, 0.0624], ["O", "8g", 0.2348, 0.4616, 0.25]], "relaxed_in": "r²SCAN+U (U = 2.3 eV on Co)", "starting_structure": "a calculated one from the Materials Project", "slab": {"atoms": 120, "thickness_A": 21.7, "surface_cell": {"a": 6.54, "b": 9.46, "gamma": 90.0}}}, "values": {"surface_energy_J_per_m2": 0.75, "ionisation_energy_eV": 7.13, "electron_affinity_eV": 3.49, "gap_at_face_eV": 3.3, "filled_surface_states_above_valence_top_eV": 0.34, "tensile_surface_stress_averaged_over_directions_N_per_m": -1.5, "outer_atoms_move_out_from_slab_middle_A": {"Co": -0.97}, "moment_within_spheres_of_topmost_atoms_μB": {"Co": 2.51}, "their_moment_within_spheres_in_the_crystal_μB": {"Co": 2.62}}, "ground_state": {"method": "r²SCAN+U", "program": "dft", "energy_above_hull_meV_per_atom": 0, "magnetic_order": "antiferromagnetic"}, "notes_on_the_results": {"notes": ["Relaxing moves Co atoms by up to 1.0 Å, so the values are of a face that has rearranged, and may no longer end as it was cut.", "A calculation of the band edges in HSE06 failed.", "In the slab's middle, the orbitals that have a U started from the crystal's own filling. Near its faces they went on from a thinner slab's, which had started from that too. The free atoms were slightly shaken. Some or all of the outer Co ions ended in another filling than the crystal's. The outer ions' other fillings weren't searched, and one may lie lower.", "Another cut of this face gives 0.79 J/m²."]}, "run_times": {"this_property": ["The learned potential PET-OMat, first guess at the structure, which DFT may not use (24 atoms): 7 s on 4 vCPUs (AMD EPYC).", "The learned potential PET-OMat, screening and relaxations of candidate slabs, 4 runs: from 2.6 min (at most 96 atoms, 1 face) to 8.3 min (at most 96 atoms, 9 faces) on 16 vCPUs, summing to 20 min.", "r²SCAN+U relaxation in a fixed cell, 10 runs (spin-polarised): from 94 s (24 atoms, 60 k-points, 6 steps) to 22 min (144 atoms, 6 k-points, cell with vacuum, 6 steps) on 16 vCPUs (Intel Xeon), summing to 76 min.", "r²SCAN+U single point (24 atoms, 60 k-points, spin-polarised): 60 s on 4 vCPUs (Intel Xeon).", "r²SCAN+U single point, 12 runs (spin-polarised): from 12 s (24 atoms, 72 k-points) to 7.8 min (120 atoms, 12 k-points, cell with vacuum) on 16 vCPUs, summing to 26 min.", "r²SCAN+U single point with band energies, 3 runs (bands at 17 k-points, spin-polarised, cell with vacuum): from 6.3 min (120 atoms, 12 k-points) to 9.5 min (144 atoms, 6 k-points) on 16 vCPUs (Intel Xeon), summing to 24 min.", "r²SCAN+U single point with band energies, 2 runs (24 atoms, bands at 1 k-point, spin-polarised): 20 s (24 k-points) and 22 s (36 k-points) on 4 vCPUs (Intel Xeon).", "HSE06 single point (24 atoms, 24 k-points, spin-polarised): 20 s on 16 vCPUs (AMD EPYC).", "HSE06 single point, unfinished, 2 runs (72 atoms, 4 k-points, spin-polarised, cell with vacuum): 10 to 20 h each on 16 vCPUs (Intel Xeon).", "HSE06 single point, unfinished (96 atoms, 4 k-points, spin-polarised, cell with vacuum): 5.0 h on 32 vCPUs (Intel Xeon).", "Together these used 679 vCPU-hours.", "These runs were for 4 cuts of its faces together."]}}